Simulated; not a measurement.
{"formula": "MgAl2TeS6", "space_group": "C2/c", "property": "band gap under pressure", "method": {"name": "r²SCAN, from cells of slightly less and more volume with the shape and atoms relaxed, at 0 K", "program": "dft", "known_error": "In our tests of r²SCAN on nine mostly stiff crystals without moments, the gap's dE/d ln V was on average 1.0 eV from the measured one and its dE/dP 7 meV per GPa, though a soft crystal's error per GPa can be many times that."}, "notes": ["The slopes leave out spin–orbit coupling, which can change them.", "The remaining notes are on the crystal's structure and ground state.", "The gap in r²SCAN is typically 20 to 30% too narrow, by our tests."], "values": {"gap_slope_with_pressure_meV_per_GPa": 20.5, "gap_slope_with_log_volume_eV": -1.1, "least_direct_gap_slope_with_log_volume_eV": -1.43, "hydrostatic_bulk_modulus_GPa": 53.6}, "structure": {"cell": {"a": 12.347, "b": 10.736, "c": 6.716, "beta": 103.91}, "sites": [["Mg", "4e", 0, 0.097, 0.25], ["Al", "8f", 0.1971, 0.4074, 0.248], ["Te", "4e", 0, 0.7339, 0.25], ["S", "8f", 0.1082, 0.0951, 0.6358], ["S", "8f", 0.1354, 0.2234, 0.112], ["S", "8f", 0.1393, 0.4331, 0.5367]], "relaxed_in": "r²SCAN", "starting_structure": "a calculated one from the Alexandria database"}, "ground_state": {"method": "r²SCAN", "program": "dft", "energy_above_hull_meV_per_atom": 74, "band_gap_eV": 1.79, "band_gap_with_spin_orbit_eV": 1.74, "magnetic_order": "none"}, "notes_on_the_results": {"notes": ["With 2% less and more volume (steps of 0.02 in ln V), and the shape and atoms relaxed, the pressure changes by +1.13 and −1.02 GPa, which is a bulk modulus of 53.6 GPa. Each 1% of volume changes a by 0.31%, b by 0.44% and c by 0.24%, and the angles too.", "The r²SCAN gap changes by +25 meV when squeezed and by −19 meV when stretched, so dE/d ln V is −1.10 eV and dE/dP is 20.5 meV per GPa.", "The least direct gap changes by +32 meV when squeezed and by −25 meV when stretched, so its dE/d ln V is −1.43 eV and its dE/dP is 26.7 meV per GPa."]}, "run_times": {"this_property": ["r²SCAN relaxation in a fixed cell, 9 runs (20 atoms, 105 k-points): from 12 s (4 steps) to 26 s (7 steps) on 16 vCPUs (AMD EPYC), summing to 3.0 min.", "r²SCAN single point with band energies, 3 runs (20 atoms, 30 k-points): from 6 s (bands at 35 k-points) to 9 s (bands at 34 k-points) on 16 vCPUs (AMD EPYC), summing to 24 s.", "Together these used 55 vCPU-minutes."]}}